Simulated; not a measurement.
{"reaction": "SbH2(nPr) → SbH3 + propene", "what": "β-Hydride elimination from nPr in dihydrido(propyl)antimony, in the gas", "ligands": {"nPr": "propyl"}, "about": "Each species is calculated as one uncharged molecule in vacuum, in its lowest form found, whatever its form in a real solid, liquid or vapour. Molecules are chosen to fill series, and some have never been made.", "series": ["β-Hydride elimination from nPr in MH2(nPr), in the gas", "β-Hydride elimination from X in SbH2X, in the gas"], "method": {"program": "The DFT code, in Gaussian basis sets, with all electrons and scalar relativity (X2C).", "structures": "Shapes, conformers and spins were searched with the learned potential OrbMol-v2. The lowest few of each spin were then relaxed in PBE0-D3(BJ), which also gave the harmonic vibrations. That used x2c-TZVPPall on C and H, and the energies' basis on other atoms.", "energies": "Single points on those structures, each with a search for lower electronic states, in x2c-TZVPPall (quadruple zeta from K on) with added diffuse functions, and with no counterpoise correction. Open shells are unrestricted, and so is a singlet where that lowers it. Each species has the spin that is lowest in ωB97M-V, which is the main method. ωB97M(2) is a double hybrid.", "CCSD(T)": "On restricted Hartree–Fock orbitals, in x2c-TZVPPall, plus MP2's change on going to x2c-QZVPPall with added diffuse functions. Hf to Hg instead have cc-pwCVTZ-PP and cc-pwCVQZ-PP, with core potentials. The valence is correlated, with any shells just under it, and the rest is frozen. It isn't extrapolated to a complete basis.", "thermal_terms": "An ideal gas at 1 bar, of rigid rotors with PBE0-D3(BJ)'s unscaled harmonic vibrations. The entropy of modes under about 100 cm⁻¹ is damped by Grimme's formula. Only one conformer counts, so entropies and free energies of floppy molecules are rough. All the methods share these terms, and the spin–orbit shift.", "charges_and_bond_orders": "Intrinsic charges and spin populations come from the DFT code's own form of intrinsic atomic orbitals, and bond orders are Wiberg–Mayer indices in similar orbitals.", "spin_orbit_coupling": "Its shift is that of self-consistent two-component PBE0, in a triple-zeta basis with spin–orbit core potentials on heavy atoms. A light degenerate radical has its first-order lowering instead, and a free F, Cl or Br atom has its hydride's shift plus that lowering (an atom's from the DFT code's built-in PBE atom)."}, "check_against_measurements": "This kind of step is unchecked, as the check had no such case. On 16 measured enthalpies of reductive elimination (of H2, CH4, SiH4 or a halogen, mostly from groups 13 and 14), ωB97M-V is off by a mean of 11 kJ/mol (3.7%), and passes the marks that were set beforehand.", "check_of_the_search": "Of 139 random reactions that were searched again, with 2.5 times the effort and other random starts, 0 of 263 species and 2 of 32 saddles came out over 4 kJ/mol lower. The largest fall in a barrier was 41 kJ/mol (13%). The reaction enthalpies moved by a mean of 0.1 kJ/mol (0.04%). That leaves out 1 whose repeat hadn't ended.", "products_less_reactants": {"enthalpy_at_298_K_kJ_per_mol": {"ωB97M-V": 89.8, "PBE0-D3(BJ)": 101.4, "r²SCAN-D4": 92.4, "ωB97M(2)": 93.8, "CCSD(T)": 91.0}, "agreement": "The 5 values agree on its sign. They span 12 kJ/mol, or 13% of ωB97M-V's.", "its_parts_kJ_per_mol": {"ωB97M-V electronic energy": 107.9, "spin–orbit shift": 0.1, "PBE0-D3(BJ) zero-point energy": -21.6, "heating to 298 K": 3.4}, "PBE0-D3(BJ)_entropy_at_298_K_J_per_mol_K": 153, "ωB97M-V_Gibbs_energy_at_1_bar_kJ_per_mol": {"298 K": 44, "500 K": 13, "700 K": -18}, "D3(BJ)_dispersion's_part_of_PBE0's_value_kJ_per_mol": 9.7}, "barrier": {"path": "One step, in the reactant's spin, in which a hydrogen moves from the ligand's β carbon to the centre, through a four-membered ring. No other mechanism was searched, and one may be faster.", "search": "It's the lowest found in 16 tries with the learned potential OrbMol-v2, refined in PBE0-D3(BJ). It was followed downhill to both sides in PBE0-D3(BJ) too.", "check_against_measurements": "This reaction counts as unchecked, as the check had too few cases like it. A check on 9 measured activation energies (of β-hydride elimination from alkyls of B, Al and Ga, and of the decay of SiH4, Si2H6 and GeH4) missed its marks, as only 5 gave a saddle in PBE0. With ωB97M-V added for such saddles, 9 of the same cases give one, and ωB97M-V is off by a mean of 10 kJ/mol (6.3%), and most on Si2H6, whose saddle lies under its products. Its changes between like molecules are 83% off, and too few are clear for a verdict.", "from_the_separate_reactants_to_the_saddle_without_tunnelling": {"enthalpy_at_298_K_kJ_per_mol": {"ωB97M-V": 254.0, "PBE0-D3(BJ)": 231.6, "r²SCAN-D4": 216.7, "ωB97M(2)": 253.0, "CCSD(T)": 235.2}, "agreement": "The 5 values agree on its sign. They span 37 kJ/mol, or 15% of ωB97M-V's.", "its_parts_kJ_per_mol": {"ωB97M-V electronic energy": 273.3, "spin–orbit shift": -0.3, "PBE0-D3(BJ) zero-point energy": -18.6, "heating to 298 K": -0.4}, "PBE0-D3(BJ)_entropy_at_298_K_J_per_mol_K": 3, "ωB97M-V_Gibbs_energy_at_1_bar_kJ_per_mol": {"298 K": 253, "500 K": 252, "700 K": 250}, "D3(BJ)_dispersion's_part_of_PBE0's_value_kJ_per_mol": -1.6}, "saddle_in_PBE0-D3(BJ)": {"imaginary_wavenumber_cm⁻¹": 989, "breaking": [{"bond": "C–H", "length_Å": 1.36, "order": 0.46}, {"bond": "Sb–C", "length_Å": 2.869, "order": 0.56}], "forming": [{"bond": "Sb–H", "length_Å": 1.95, "order": 0.52}], "moving_hydrogen's_intrinsic_charge_e": 0.07, "centre's_intrinsic_charge_e": 0.24, "atoms_Å": "Sb 0.000 0.000 0.000; H 0.153 -1.687 0.199; H -0.464 0.124 1.687; C 2.469 -2.276 -1.748; C 1.716 -1.025 -2.134; C 0.408 -1.124 -2.608; H 2.827 -2.796 -2.639; H 3.329 -2.050 -1.117; H 1.818 -2.958 -1.199; H 1.667 -0.381 -0.937; H 2.318 -0.241 -2.596; H -0.158 -2.040 -2.494; H -0.043 -0.336 -3.195"}}, "rates": {"method": "Transition-state theory for this one path, with no tunnelling or recrossing. It's capped where the step or its reverse would outrun the collisions of hard spheres 5 Å across. It's the forward rate alone, in the high-pressure limit, so a small molecule at a reactor's pressure can be far slower, and a surface far faster. The rates aren't checked against measurements, and an error of 10 kJ/mol changes one 8-fold at 300 °C. The methods share their entropies, whose error can be tenfold too, and isn't in the spread.", "200 °C": {"log10_of_the_rate_per_s": {"ωB97M-V": -14.8, "PBE0-D3(BJ)": -12.4, "r²SCAN-D4": -10.7, "ωB97M(2)": -14.7, "CCSD(T)": -12.8}, "spread_across_methods_in_powers_of_ten": 4.1, "in_ωB97M-V": {"set_by": "the saddle", "ΔH_kJ_per_mol": 254, "log10_of_the_prefactor_of_exp(−ΔH/RT)_per_s": 13.2}}, "300 °C": {"log10_of_the_rate_per_s": {"ωB97M-V": -9.8, "PBE0-D3(BJ)": -7.8, "r²SCAN-D4": -6.4, "ωB97M(2)": -9.7, "CCSD(T)": -8.1}, "spread_across_methods_in_powers_of_ten": 3.4, "in_ωB97M-V": {"set_by": "the saddle", "ΔH_kJ_per_mol": 255, "log10_of_the_prefactor_of_exp(−ΔH/RT)_per_s": 13.4}}, "400 °C": {"log10_of_the_rate_per_s": {"ωB97M-V": -6.3, "PBE0-D3(BJ)": -4.6, "r²SCAN-D4": -3.4, "ωB97M(2)": -6.2, "CCSD(T)": -4.8}, "spread_across_methods_in_powers_of_ten": 2.9, "in_ωB97M-V": {"set_by": "the saddle", "ΔH_kJ_per_mol": 255, "log10_of_the_prefactor_of_exp(−ΔH/RT)_per_s": 13.5}}}, "species": [{"species": "SbH2(nPr)", "name": "dihydrido(propyl)antimony", "formula": "C3H9Sb", "spin": "singlet", "starts_relaxed": {"by the learned potential": 32, "by DFT, until clearly higher": 3}, "in_PBE0-D3(BJ)": {"bonds_to_the_centre": [{"ligand": "H", "count": 2, "distances_Å": {"Sb–H": 1.713}, "bond_order": 0.97, "relaxed_force_constant_N_per_m": 222, "ligand's_intrinsic_charge_e": -0.11}, {"ligand": "nPr", "count": 1, "distances_Å": {"Sb–C": 2.167}, "bond_order": 0.96, "relaxed_force_constant_N_per_m": 197, "ligand's_intrinsic_charge_e": -0.19}], "angles_degrees": {"C–Sb–H": [94], "H–Sb–H": [91]}, "centre's_charge_e": {"intrinsic": 0.4, "Bader": 0.98}, "dipole_moment_D": 0.92, "highest_filled_level_eV": -6.88, "orbital_gap_eV": 6.39, "zero_point_energy_kJ_per_mol": 281.2, "entropy_at_298_K_J_per_mol_K": 345, "strongest_harmonic_infrared_bands_[cm⁻¹,km/mol]": [[830, 31], [1943, 331], [3040, 33], [3055, 29], [3117, 79]], "atoms_Å": "Sb 0.000 0.000 0.000; H 0.503 0.127 -1.633; H 1.124 1.202 0.477; C 3.661 -2.650 0.268; C 2.771 -1.463 -0.072; C 1.351 -1.637 0.436; H 4.677 -2.506 -0.106; H 3.721 -2.798 1.349; H 3.271 -3.571 -0.170; H 3.200 -0.549 0.349; H 2.755 -1.314 -1.156; H 1.335 -1.762 1.522; H 0.889 -2.532 0.011"}}, {"species": "SbH3", "name": "antimony trihydride", "formula": "H3Sb", "spin": "singlet", "starts_relaxed": {"by the learned potential": 16, "by DFT, until clearly higher": 3}, "in_PBE0-D3(BJ)": {"bonds_to_the_centre": [{"ligand": "H", "count": 3, "distances_Å": {"Sb–H": 1.708}, "bond_order": 0.99, "relaxed_force_constant_N_per_m": 228, "ligand's_intrinsic_charge_e": -0.09}], "angles_degrees": {"H–Sb–H": [92]}, "centre's_charge_e": {"intrinsic": 0.26, "Bader": 0.97}, "dipole_moment_D": 0.26, "highest_filled_level_eV": -7.52, "orbital_gap_eV": 7.17, "zero_point_energy_kJ_per_mol": 50.2, "entropy_at_298_K_J_per_mol_K": 233, "strongest_harmonic_infrared_bands_[cm⁻¹,km/mol]": [[799, 57], [842, 38], [1971, 459]], "atoms_Å": "Sb 0.000 0.000 0.000; H 1.153 -0.791 -0.980; H -1.027 0.261 -1.340; H -0.774 -1.479 0.363"}}, {"species": "propene", "name": "propene", "formula": "C3H6", "smiles": "C=CC", "spin": "singlet"}], "run_times": ["search over shapes, conformers and spins, with the learned potential OrbMol-v2, 3 runs (4 to 13 atoms): 18 to 66 s each on 4 vCPUs (AMD EPYC).", "PBE0-D3(BJ) relaxations and vibrations, in the DFT code, 3 runs (4 to 13 atoms): 12 to 200 s each on 4 vCPUs (AMD EPYC).", "single points in four functionals, with PBE0's charges and bond orders, in the DFT code, 4 runs (4 to 13 atoms): 22 to 183 s each on 4 vCPUs (AMD EPYC).", "PBE0 single points without and with spin–orbit coupling, in the DFT code, 4 runs (4 to 13 atoms): 4 to 15 s each on 4 vCPUs (AMD EPYC).", "CCSD(T) in a triple-zeta basis, and MP2 in a quadruple-zeta one, in the DFT code, 2 runs (13 atoms): 41 to 53 s each on 16 vCPUs (AMD EPYC).", "CCSD(T) in a triple-zeta basis, and MP2 in a quadruple-zeta one, in the DFT code (4 atoms): 7 s on 4 vCPUs (AMD EPYC).", "CCSD(T) in a triple-zeta basis, and MP2 in a quadruple-zeta one, in the DFT code (9 atoms): 7 s on 8 vCPUs (AMD EPYC).", "search for the saddle point, with the learned potential OrbMol-v2 (13 atoms): 203 s on 4 vCPUs (AMD EPYC).", "PBE0-D3(BJ) saddle search and vibrations, in the DFT code (13 atoms): 306 s on 4 vCPUs (AMD EPYC)."]}